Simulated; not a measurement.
{"formula": "Nd2Br5", "space_group": "P2_1/m", "property": "effective masses", "method": {"name": "r²SCAN+rVV10 without spin–orbit coupling or phonons, as the bare bands' conductivity masses, averaged over each edge's carriers at 300 K", "program": "Our DFT code and BoltzTraP2 26.3.1", "known_error": "We have no test on magnets or on bands as narrow as its holes', whose masses depend strongly on the functional, and whose real carriers often hop as small polarons."}, "notes": ["A carrier's mass is the harmonic mean over directions.", "The distance to the next band is the least at one k-point, among the states within 0.1 eV of the edge.", "Real 4f levels, which are left out, can lie within the gap, and then take the place of a band edge.", "The moments are held in their order, which a real crystal may have lost at 300 K. Another order, even of nearly the same energy, can halve or double a heavy mass.", "Values are capped at 50 mₑ. A heavier mass is only rough, and the interpolation's noise can make it far too light.", "The remaining notes are on the crystal's structure and ground state.", "Nd is calculated as trivalent, with its 4f electrons held in the core, so their moment and levels are left out. Its PAW file is pslibrary's, regenerated with an added f projector that was set by agreement with VASP.", "Nd is really divalent in salts such as its diiodide, but is held trivalent here. This crystal's salt-forming anions can't take three electrons from each Nd, so it may really hold Nd²⁺, with another gap, volume and energy, or lie above a mixture that does.", "r²SCAN+rVV10 can choose the wrong magnetic order, or give one to a crystal that really has none."], "caution": "The crystal's structure or ground state is in some doubt; see the notes after the results.", "structure": {"cell": {"a": 7.807, "b": 4.135, "c": 13.269, "beta": 90.87}, "sites": [["Nd", "2e", 0.0769, 0.25, 0.3407], ["Nd", "2e", 0.5791, 0.25, 0.8396], ["Br", "2e", 0.1482, 0.25, 0.1188], ["Br", "2e", 0.1675, 0.25, 0.7279], ["Br", "2e", 0.4559, 0.25, 0.3224], ["Br", "2e", 0.6496, 0.25, 0.0702], ["Br", "2e", 0.8074, 0.25, 0.5099]], "relaxed_in": "r²SCAN+rVV10", "starting_structure": "a guess, made by putting other elements into another crystal's structure, and relaxing or resizing it with learned potentials"}, "values": {"electron_mass_mₑ": 1.8, "electron_masses_by_direction_mₑ": {"along b": 0.8, "at 8° from [10−1]": 2.6, "at 21° from [101]": 15}, "electron_density_of_states_mass_mₑ": 2.2, "effective_density_of_conduction_states_at_300_K_per_cm3": 8.2e+19, "distance_to_the_next_conduction_band_of_its_spin_eV": 0.0, "hole_mass_mₑ": 9.1, "hole_masses_by_direction_mₑ": {"along b": 3.5, "along [10−1]": 21, "at 29° from [101]": "over 50"}, "hole_density_of_states_mass_mₑ": 8.7, "effective_density_of_valence_states_at_300_K_per_cm3": 6.5e+20, "distance_to_the_next_valence_band_of_its_spin_eV": 0.0}, "ground_state": {"method": "r²SCAN+rVV10", "program": "our DFT code", "energy_above_hull_meV_per_atom": 0, "magnetic_order_without_4f_moments": "antiferromagnetic", "kind_of_order_is_decided_in_this_method": false}, "notes_on_the_results": {"notes": ["Holes: 3.55 mₑ along b, 21.4 along [10−1] and 380 at 29° from [101], with a harmonic mean of 9.07. Their density-of-states mass, with all bands and valleys, is 8.72 mₑ. At the edge's own wavevector, the next band of its spin lies 0.07 eV lower. Among the states within 0.1 eV of the edge, that vertical distance falls to zero.", "The magnetic cell is twice as large as the crystal's primitive cell. That folds the bands, so the next band can be the same one, brought from another wavevector.", "The remaining notes are on the crystal's structure and ground state.", "The magnetic order is undecided, since the lowest states are too close to rank with confidence.", "The gap depends on the order: in r²SCAN+rVV10 and on the same k-points, another state, with a net moment of 1.0 μB per formula unit, has a gap that is 0.24 eV narrower."]}, "run_times": {"this_property": ["Our DFT code, r²SCAN+rVV10 single point with band energies, 6 runs (28 atoms, 48 k-points, spin-polarised): from 35 s (bands at 1 k-point) to 6.4 min (bands at 320 k-points) on 16 vCPUs (Intel Xeon), summing to 21 min.", "BoltzTraP2, band interpolation and Boltzmann transport (28 atoms, 10 bands, 397 irreducible k-points): 3 s on 4 vCPUs (Intel Xeon).", "Together these used 5.6 vCPU-hours."]}}